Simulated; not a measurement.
{"formula": "Tl4TeSe", "space_group": "P2_1/m", "property": "Bader charges", "method": {"name": "r²SCAN+rVV10, with Bader's analysis of the density", "program": "our DFT code", "known_error": "In our tests on over 100 crystals, our DFT code's and VASP's mean charges of an element differed by 0.01 e in the median, and by about 0.3 e at most, in perchlorates, where our DFT code's match a calculation with all the electrons."}, "notes": ["Sites are numbered by element in the order of the structure's list, and are given only where an element's atoms differ by 0.05 e or more.", "A Bader charge is not an oxidation state: in a salt it's usually smaller, and in an alloy it also counts how the atoms share the space.", "Our own script averages the atoms' charges, and gives any maximum of the density on a bond between two like atoms of a non-metal or metalloid to those atoms.", "The values leave out spin–orbit coupling.", "The remaining notes are on the crystal's structure and ground state.", "Without spin–orbit coupling, a narrow gap in r²SCAN+rVV10 of a compound of Sb, Te, Hg or Tl can be too wide as well as too narrow.", "With spin–orbit coupling a gap in r²SCAN+rVV10 is usually too narrow, so it needn't be nearer the real one than the gap without."], "structure": {"cell": {"a": 6.187, "b": 6.893, "c": 8.848, "beta": 94.53}, "sites": [["Tl", "2e", 0.1652, 0.25, 0.0631], ["Tl", "2e", 0.82, 0.25, 0.6116], ["Tl", "4f", 0.3101, 0.5055, 0.7517], ["Te", "2e", 0.3238, 0.25, 0.41], ["Se", "2e", 0.6467, 0.25, 0.9215]], "relaxed_in": "r²SCAN+rVV10", "starting_structure": "a calculated one from the Alexandria database"}, "values": {"mean_charges_e": {"Tl": 0.4, "Te": -0.72, "Se": -0.89}, "charges_of_unlike_sites_e": {"Tl1": 0.44, "Tl2": 0.42, "Tl3": 0.38}, "mean_basin_volumes_Å3": {"Tl": 29.5, "Te": 38.5, "Se": 31.4}}, "ground_state": {"method": "r²SCAN+rVV10", "program": "our DFT code", "energy_above_hull_meV_per_atom": 24, "magnetic_order": "none"}, "run_times": {"this_property": ["Our DFT code, r²SCAN+rVV10 single point with Bader charges (12 atoms, 120 k-points): 30 s on 16 vCPUs (Intel Xeon)."]}}